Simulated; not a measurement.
{"formula": "CeAuAl3", "space_group": "I4mm", "property": "magnetic moments under pressure", "method": {"name": "r²SCAN, from cells of slightly less and more volume with the shape and atoms relaxed, at 0 K", "program": "dft", "known_error": "In our tests of r²SCAN on three strongly magnetic metals, the net moment's fall with pressure was within 12% of the measured one in two of them, but three times too small in YFe₂, and in 29 crystals whose d ln m/d ln V was 1 or more, another meta-GGA found no magnetic order in half, and typically differed by a factor of two in the rest."}, "notes": ["The values leave out spin–orbit coupling.", "The remaining notes are on the crystal's structure and ground state.", "r²SCAN leaves the 4f electron of trivalent Ce at the Fermi level, which can make an insulator a metal. A partly filled 4f shell has several states in r²SCAN, and a calculation can end in one that is up to 0.1 eV per atom above the lowest.", "r²SCAN can give a metal moments that are too large, or that the real one lacks, and can choose the wrong order."], "caution": "Some of these results are doubtful; see the notes after them.", "structure": {"cell": {"a": 4.314, "c": 10.947}, "sites": [["Ce", "2a", 0, 0, 0], ["Au", "2a", 0, 0, 0.3615], ["Al", "2a", 0, 0, 0.5886], ["Al", "4b", 0, 0.5, 0.2373]], "relaxed_in": "r²SCAN", "starting_structure": "a calculated one from the Materials Project"}, "values": {"log_moment_slope_with_log_volume": 0.58, "hydrostatic_bulk_modulus_GPa": 90.4}, "ground_state": {"method": "r²SCAN", "program": "dft", "energy_above_hull_meV_per_atom": 0, "magnetic_order": "antiferromagnetic", "kind_of_order_is_decided_in_this_method": false}, "notes_on_the_results": {"notes": ["With 2% less and more volume (steps of 0.02 in ln V), and the shape and atoms relaxed, in the same magnetic order, the pressure changes by +1.89 and −1.73 GPa, which is a bulk modulus of 90.4 GPa. Each 1% of volume changes a by 0.37% and c by 0.26%.", "The integral of the spin density's size, which is 0.22 μB per atom, changes by −1.20% when squeezed and by +1.13% when stretched, so d ln m/d ln V is 0.58.", "Its elastic constants didn't settle whether the structure is mechanically stable, and these results are for it with its symmetry kept.", "The remaining notes are on the crystal's structure and ground state.", "The magnetic order is undecided, since the lowest states are too close to rank with confidence.", "Spin–orbit coupling takes the ground state's density of states at the Fermi level from 0.28 to 0.77 per eV per atom. So large a change may come from a sharp peak, and is then unreliable."]}, "run_times": {"this_property": ["r²SCAN relaxation in a fixed cell, 8 runs (10 atoms, 448 k-points, spin-polarised): from 2.0 min to 6.0 min (both of those: 3 steps) on 16 vCPUs (AMD EPYC), summing to 28 min."]}}